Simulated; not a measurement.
{"formula": "KCaAl2F9", "space_group": "C222_1", "property": "band gap", "method": {"name": "HSE06, without phonons or spin–orbit coupling, but for the values that name the coupling", "program": "dft"}, "structure": {"cell": {"a": 7.14, "b": 12.266, "c": 22.542}, "sites": [["K", "4b", 0, 0.0104, 0.25], ["K", "8c", 0.0179, 0.0242, 0.9166], ["Ca", "4a", 0.5186, 0, 0], ["Ca", "8c", 0.2445, 0.257, 0.6667], ["Al", "8c", -0.0041, 0.4908, 0.33], ["Al", "8c", 0.2277, 0.2486, 0.4967], ["Al", "8c", 0.2429, 0.2399, 0.3365], ["F", "4b", 0, 0.5189, 0.25], ["F", "8c", 0.0064, 0.4606, 0.0934], ["F", "8c", 0.0228, 0.2704, 0.0117], ["F", "8c", 0.0366, 0.1655, 0.3546], ["F", "8c", 0.0547, 0.1793, 0.8223], ["F", "8c", 0.0921, 0.3552, 0.3177], ["F", "8c", 0.0999, 0.3749, 0.848], ["F", "8c", 0.1842, 0.2202, 0.5731], ["F", "8c", 0.2215, 0.1988, 0.2608], ["F", "8c", 0.2224, 0.4489, 0.6646], ["F", "8c", 0.2156, 0.1066, 0.4802], ["F", "8c", 0.2315, 0.4325, 0.1785], ["F", "8c", 0.2348, 0.2232, 0.9164], ["F", "8c", 0.2494, 0.1087, 0.0097]], "relaxed_in": "r²SCAN", "starting_structure": "a measured one from the Crystallography Open Database"}, "values": {"band_gap_eV": 9.75, "gap_type": "direct", "valence_top_at": "Γ", "conduction_bottom_at": "Γ", "least_direct_gap_eV": 9.75, "band_gap_with_spin_orbit_eV": 9.75}, "ground_state": {"method": "r²SCAN", "program": "dft", "energy_above_hull_meV_per_atom": 0, "band_gap_eV": 8.35, "magnetic_order": "none"}, "notes_on_the_results": {"notes": ["Spin–orbit coupling doesn't change the gap in r²SCAN on this structure, and so is taken not to change HSE06's."], "on_the_method": {"known_error": "In our tests on 19 halides to which it gave over 6 eV, HSE06 was 2 eV narrower than the measured gap on average."}}, "run_times": {"this_property": ["HSE06 single point with band energies (78 atoms, 9 k-points, bands at 5 k-points): 60 s on 32 vCPUs (AMD EPYC).", "r²SCAN+SOC single point with band energies (78 atoms, 12 k-points, with a search for the band edges over many further k-points): 22 min on 16 vCPUs (Intel Xeon).", "Together these used 6.3 vCPU-hours.", "Of these, the runs added for a study of the band edges with spin–orbit coupling (methods run: r²SCAN+SOC) used 5.8 vCPU-hours.", "A calculation may also rest on runs that weren't added for it."]}}